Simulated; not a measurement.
{"title": "NF₃ breaking its N–F bond, on bare InAs(110)", "sort": "an etchant's dissociation", "process": "chemical etching, by neutral molecules or atoms in a vacuum, with no ions, light or solvent", "equation": "the surface + NF₃(g) → F (on 1 In) + NF₂ (on 1 As)", "notation": "A star marks an atom that is bound to the rest of the solid, a dot a dangling bond, and (g) one molecule or atom in the gas.", "surface": "bare InAs(110).", "molecules": ["NF₃, nitrogen trifluoride"], "series": [{"series": "A molecule breaks one of its bonds on a bare surface (the surface: bare InAs(110))", "what_changes": "the etchant", "here": "NF₃"}, {"series": "A molecule breaks one of its bonds on a bare surface (the etchant: NF₃)", "what_changes": "the surface and its site", "here": "bare InAs(110)"}], "method": {"slab": "The slab was cut from the bulk crystal, with 5 atomic layers and a bare, relaxed back. The lowest 2 are held. For this record DFT relaxed all but the 24 held atoms of the slab's 60 (In₃₀As₃₀), in a periodic cell of 12.90 by 12.16 Å at 90° (1.57 nm²) that is 25 Å high. The cell's sides and the held atoms' places were set beforehand, with our DFT code, another plane-wave PAW code.", "dft": "Plane-wave PAW DFT in VASP 6.6.1, with a cutoff of 500 eV, a 2×2 mesh of k-points shifted from Γ by 0.5 and 0.5 of a step, Gaussian smearing of 0.01 eV and a dipole correction. Each gas is one molecule in a box, at the same cutoff. The PAW datasets are VASP's As_GW, As_d, F_GW_new, In_d and N_GW_new, whose projectors are applied in real space on slabs. Of an element's two, the one with the d shell as valence is for its atoms in the bonds that the search named, those that leave, those bound to N, O or F before the step, and a gas's. Structures were converged on r²SCAN+rVV10's own forces, to 0.03 eV/Å unless a doubt says otherwise, by our optimiser, in which a learned potential only chooses the next point. Each energy is then a single point from a fresh start, with its total moment held at a whole number. Where a closed shell on a slab had orbitals that polarise easily, or a narrow gap, a start with opposed moments was tried too, and a triplet if that won, if the gap was narrow or, in r²SCAN+rVV10, if one atom had filled and empty levels close together. A molecule with a small gap was tried at other total moments. Other methods began from r²SCAN+rVV10's moments, and on a slab kept an open shell's total. The lowest state is given, and that search can miss a lower one. The values in HSE06-D3(BJ), rev-vdW-DF2 and RPBE are such single points on r²SCAN+rVV10's structures, and not those methods' own minima or saddles. RPBE has no dispersion term, so can put a state that dispersion binds, as it does a large adsorbed molecule, far too high. Short launches in RPBE start each run, seed its spins, and print the charges of r²SCAN+rVV10's orbitals, which they then hold still. Their energies and forces, of which VASP can warn, aren't used. HSE06's exact exchange is on VASP's coarser grid (PRECFOCK = Fast), which by an estimate puts about 1% of such cases off by 0.02 to 0.05 eV, or over 10% of a small value.", "search": "Paths were searched with the potential PET-MAD (PET-MAD-S 1.6, learned from r²SCAN without spin), with D3(BJ) added. From 3 choices of reacting atoms it relaxed 138 poses with the bonds half made, tried to climb from 21 of them to saddles, and drove the bonds from 10 other starts, and found 14 paths, repeats included. The choices were of these sorts: with only F drawn to In; with F drawn to In and N to As; with F drawn to In and N to In. 4 of the lowest paths were then tried in DFT. The record gives one that runs downhill from the gas if there is one, and otherwise the lowest, preferring those without side reactions. Each saddle has a negative curvature in DFT, and was followed down on both sides. A lower path, or another reaction altogether, may exist. Any barrier between the gas and the path's start wasn't searched for in DFT. Beside those counts, a second search from 40 new starts, with another learned potential, offered DFT no further path. The lowest product was sought from poses of the whole gas, and then by 202 relaxations in another learned potential, with the fragments set down at random sites or as in like cases' products. DFT relaxed 4 of the forms that those searches gave. The times that are listed leave out those searches' runs on the potentials.", "zero_point_terms": "They are harmonic, from the vibrations of 10 atoms at and around the reacting bonds, with all the others held. DFT's are from central differences of 0.03 Å, which soften the turning of an X–H, so that a free H₂'s or HF's reads up to about 200i cm⁻¹. "}, "known_errors": ["This sort of step hasn't been checked against measurements. Where 17 saddles from the same search were set against experiments, mostly for small molecules on silicon and metals, r²SCAN+rVV10's energy from the gas was off by 0.38 eV on average (70% of their mean size), and too low in 16. These checks, and any counts of repeated searches, are from calculations in our DFT code, another code. The quickest 26 of 28 steps that were searched afresh in both codes had the same sort of outcome, though in one a search found only a part of the path. Their r²SCAN+rVV10 barriers and other energies differed by a mean 0.018 eV (under 2%), and by at most 0.05 eV but for two reaction energies (0.13 and 0.28 eV), whose searches probably found different products. The other 2 weren't compared.", "In a random 44 steps with a whole barrier, a harder search from another seed moved that by a mean 0.04 eV (3%), and lowered no highest saddle by over 0.05 eV, but in two it found only a barrier 0.3 or 0.5 eV (5 or 48%) higher. Of eight with a partial or stray path, it lowered one by 1.05 eV (75% of those barriers' mean). Of 11 with no barrier, it gave a saddle in one. ", "Energies are electronic ones, extrapolated to no smearing, with no zero-point, thermal or entropy terms and no spin–orbit coupling. They hold for this slab and coverage, and the slab's size wasn't varied for this case.", "The usual search tries only some starts, at nearby pairs of sites, so for a dissociation it can miss a much easier route, such as an attack from another side or by a farther atom."], "reacting_bonds": {"mechanism_searched": "One N–F bond parts. The halves were drawn towards open atoms of the surface, but are free to end anywhere, or to part further.", "site_and_mechanism": "with F drawn to In and N to As", "bonds_to_break": ["F62–N61"], "pairs_that_the_search_drew_together": ["In49–F62", "As55–N61"]}, "outcome": "One saddle was found on the path. The lowest product found with no other bond of the gas parted is another form of F (on 1 In) + NF₂ (on 1 As).", "values": [{"quantity": "barrier", "definition": "The energy of the saddle less that of the path's start.", "eV": {"r²SCAN+rVV10": 0.06, "HSE06-D3(BJ)": 0.28, "rev-vdW-DF2": 0.04, "RPBE": 0.15}, "agreement": "The slab's 3 methods with dispersion span 0.24 eV.", "zero_point_term_to_add_eV": {"r²SCAN+rVV10": -0.03}}, {"quantity": "saddle's energy from the gas", "definition": "The energy of the saddle less that of the reactants apart. It's negative where the saddle lies below the gas's level.", "eV": {"r²SCAN+rVV10": -0.16, "HSE06-D3(BJ)": 0.15, "rev-vdW-DF2": -0.12, "RPBE": 0.34}, "agreement": "The slab's 3 methods with dispersion disagree on the sign, and span 0.31 eV, or 194% of r²SCAN+rVV10's value. RPBE, without dispersion, has the opposite sign to r²SCAN+rVV10.", "zero_point_term_to_add_eV": {"r²SCAN+rVV10": -0.02}}, {"quantity": "reverse barrier", "definition": "The energy of the saddle less that of the path's end.", "eV": {"r²SCAN+rVV10": 1.73, "HSE06-D3(BJ)": 1.88, "rev-vdW-DF2": 1.73, "RPBE": 1.7}, "agreement": "The slab's 3 methods with dispersion span 0.15 eV, or 9% of r²SCAN+rVV10's value.", "zero_point_term_to_add_eV": {"r²SCAN+rVV10": 0.0}}, {"quantity": "largest rise", "definition": "Each method's own largest rise from one state to a later one, between the reactants and the products, among the states that it calculated. In r²SCAN+rVV10 it's from the path's start to the saddle.", "eV": {"r²SCAN+rVV10": 0.06, "HSE06-D3(BJ)": 0.28, "rev-vdW-DF2": 0.04, "RPBE": 0.34}, "agreement": "The slab's 3 methods with dispersion span 0.24 eV.", "zero_point_term_to_add_eV": {"r²SCAN+rVV10": -0.03}}, {"quantity": "adsorption energy", "definition": "The energy of the path's start less that of the reactants apart. It's negative where the gas binds, before it reacts. Only places near the reacting sites were searched.", "eV": {"r²SCAN+rVV10": -0.22, "HSE06-D3(BJ)": -0.13, "rev-vdW-DF2": -0.16, "RPBE": 0.19}, "agreement": "The slab's 3 methods with dispersion agree on the sign, and span 0.09 eV, or 41% of r²SCAN+rVV10's value. RPBE, without dispersion, has the opposite sign to r²SCAN+rVV10.", "zero_point_term_to_add_eV": {"r²SCAN+rVV10": 0.01}}, {"quantity": "reaction energy", "definition": "The energy of the path's end less that of the reactants apart. It's negative where the step releases energy. The product is the minimum in which this path ends, and may not be the lowest.", "eV": {"r²SCAN+rVV10": -1.89, "HSE06-D3(BJ)": -1.73, "rev-vdW-DF2": -1.84, "RPBE": -1.35}, "agreement": "The slab's 3 methods with dispersion agree on the sign, and span 0.16 eV, or 8% of r²SCAN+rVV10's value. RPBE, without dispersion, has the same sign as r²SCAN+rVV10.", "zero_point_term_to_add_eV": {"r²SCAN+rVV10": -0.02}}, {"quantity": "reaction energy to the lowest product found", "definition": "The energy of the same bond's splitting, to the lowest product of a separate search over sites and conformers, which a learned potential proposed and DFT relaxed. No path to that product was calculated. This case's series take this value. In it N61 is bonded to F64, F63 and As55; F62 is bonded to In49.", "eV": {"r²SCAN+rVV10": -2.24, "HSE06-D3(BJ)": -2.09, "rev-vdW-DF2": -2.16, "RPBE": -1.65}, "agreement": "The slab's 3 methods with dispersion agree on the sign, and span 0.15 eV, or 7% of r²SCAN+rVV10's value. RPBE, without dispersion, has the same sign as r²SCAN+rVV10."}], "rate_constants": {"about": "log₁₀ of rates in s⁻¹ over one saddle at one site, by harmonic transition-state theory. Each takes its method's energies, and r²SCAN+rVV10's quantum vibrations of the atoms that the zero-point terms cover, with those under 50 cm⁻¹ raised to that. The spread is that of the methods with dispersion. It isn't the whole error, since tunnelling, other paths, anharmonic motion and the other atoms' entropy are left out. None is given where a barrier is too low for the theory, or from a molecule that the method binds by under 3kT. They haven't been checked against measurements, and aren't rates of growth or etching.", "tables": [{"of": "From the gas over the saddle. It's for a free site and an ideal gas at 1 Torr, and holds while adsorbed molecules mostly desorb again. None is given where they would mostly fill the site.", "rates": [{"celsius": 25, "log10_per_second": {"r²SCAN+rVV10": 4.5, "HSE06-D3(BJ)": -0.7, "rev-vdW-DF2": 3.8, "RPBE": -4.0}, "spread_in_decades": 5.2}, {"celsius": 250, "log10_per_second": {"r²SCAN+rVV10": 3.7, "HSE06-D3(BJ)": 0.7, "rev-vdW-DF2": 3.3, "RPBE": -1.2}, "spread_in_decades": 3.0}, {"celsius": 600, "log10_per_second": {"r²SCAN+rVV10": 3.4, "HSE06-D3(BJ)": 1.7, "rev-vdW-DF2": 3.2, "RPBE": 0.5}, "spread_in_decades": 1.7}]}, {"of": "From the path's start over the saddle. The molecule can desorb instead, so this doesn't rank gases by how readily they react.", "rates": [{"celsius": 25, "log10_per_second": {"r²SCAN+rVV10": 11.5, "HSE06-D3(BJ)": 7.9, "rev-vdW-DF2": null, "RPBE": null}}, {"celsius": 250, "log10_per_second": {"r²SCAN+rVV10": 11.8, "HSE06-D3(BJ)": null, "rev-vdW-DF2": null, "RPBE": null}}]}, {"of": "Backwards from the path's end over the saddle. ", "rates": [{"celsius": 25, "log10_per_second": {"r²SCAN+rVV10": -16.5, "HSE06-D3(BJ)": -18.9, "rev-vdW-DF2": -16.4, "RPBE": -15.9}, "spread_in_decades": 2.5}, {"celsius": 250, "log10_per_second": {"r²SCAN+rVV10": -3.8, "HSE06-D3(BJ)": -5.2, "rev-vdW-DF2": -3.8, "RPBE": -3.5}, "spread_in_decades": 1.4}, {"celsius": 600, "log10_per_second": {"r²SCAN+rVV10": 2.9, "HSE06-D3(BJ)": 2.0, "rev-vdW-DF2": 2.9, "RPBE": 3.1}, "spread_in_decades": 0.9}]}]}, "states": {"about": "All of these are r²SCAN+rVV10's, unless a key names another method. An atom's number is its place in the cell, and a bonded neighbour is any atom within about 1.3 times the sum of the covalent radii, which at a saddle can be a mere contact. Energies count from the surface before the step, with any arriving gas far away. An imaginary wavenumber is from DFT's curvature along a direction that the optimiser's model gave, so its size is roughly a lower limit. A slab's gap and edges are those of the whole thin slab at its k-points, surface states and underside included, so they aren't the material's own. Those points omit Γ, so they can overstate even the slab's gap, and serve only to compare states. Where a molecule has no bound empty level, its LUMO is a state of its box. The dipole is the whole cell's, and is positive where its positive end is on top. Bader's charges are from VASP's smooth valence density, in basins that critic2 found, and in tests lay up to 0.23 e from those of our DFT code (about 6% of Si's, and 10% of H's). ", "in_order": [{"state": "the surface before the step", "is": "a minimum", "bonded_neighbours_Å": {"In49": "As43 2.60, As55 2.61, As59 2.61", "As55": "In51 2.61, In49 2.61, In40 2.66"}, "bader_charges_e": {"In49": 0.72, "As55": -0.66}, "gap_eV": {"r²SCAN+rVV10": 1.68, "HSE06-D3(BJ)": 1.99}, "band_edges_from_the_vacuum_eV": {"r²SCAN+rVV10": {"highest_filled": -5.4, "lowest_empty": -3.72}, "HSE06-D3(BJ)": {"highest_filled": -5.54, "lowest_empty": -3.55}}, "dipole_e_Å": 0.0}, {"state": "the arriving gas", "is": "a molecule of NF₃", "lengths_Å": {"F62–N61": 1.38}, "bonded_neighbours_Å": {"N61": "F64 1.38, F63 1.38, F62 1.38", "F62": "N61 1.38"}, "bader_charges_e": {"N61": 0.9, "F62": -0.3}, "homo_lumo_gap_eV": {"r²SCAN+rVV10": 8.01, "HSE06-D3(BJ)": 9.67}}, {"state": "the path's start", "is": "a minimum", "energy_eV": -0.22, "lengths_Å": {"F62–N61": 1.43, "In49–F62": 2.82, "As55–N61": 4.59}, "bonded_neighbours_Å": {"In49": "As59 2.61, As43 2.61, As55 2.61", "As55": "In51 2.61, In49 2.61, In40 2.65", "N61": "F63 1.37, F64 1.38, F62 1.43", "F62": "N61 1.43"}, "bader_charges_e": {"In49": 0.76, "As55": -0.66, "N61": 0.89, "F62": -0.34, "sum over the atoms from the gas": -0.05}, "gap_eV": {"r²SCAN+rVV10": 1.68, "HSE06-D3(BJ)": 2.0}, "dipole_e_Å": 0.05}, {"state": "the saddle", "is": "a saddle", "energy_eV": -0.16, "lengths_Å": {"F62–N61": 1.59, "In49–F62": 2.41, "As55–N61": 4.38}, "imaginary_wavenumber_per_cm": 266, "bonded_neighbours_Å": {"In49": "F62 2.41, As59 2.61, As55 2.62, As43 2.62", "As55": "In51 2.60, In49 2.62, In40 2.64", "N61": "F63 1.35, F64 1.36, F62 1.59", "F62": "N61 1.59, In49 2.41"}, "bader_charges_e": {"In49": 0.84, "As55": -0.66, "N61": 0.84, "F62": -0.42, "sum over the atoms from the gas": -0.15}, "gap_eV": {"r²SCAN+rVV10": 1.11, "HSE06-D3(BJ)": 1.68}, "dipole_e_Å": 0.07}, {"state": "the path's end", "is": "a minimum", "energy_eV": -1.89, "lengths_Å": {"F62–N61": 3.21, "In49–F62": 2.0, "As55–N61": 5.45}, "bonded_neighbours_Å": {"In49": "F62 2.00, As55 2.66, As59 2.66, As43 2.67", "As55": "In51 2.59, In40 2.61, In49 2.66", "N61": "F63 1.42, F64 1.42, As56 1.98", "F62": "In49 2.00"}, "bader_charges_e": {"In49": 1.09, "As55": -0.64, "N61": 0.24, "F62": -0.76, "sum over the atoms from the gas": -1.25}, "gap_eV": {"r²SCAN+rVV10": 1.65, "HSE06-D3(BJ)": 1.99}, "dipole_e_Å": -0.4, "other_bonds_since_the_reactants": "As56–N61 formed"}]}, "structures": {"about": "Positions in Å of the reacting groups and the atoms that hold them, with the vacuum along +z. The minima and saddles are r²SCAN+rVV10's. The slab is periodic in its plane, so two bonded atoms may be printed a cell apart.", "the path's start": "In40 6.45 2.99 12.81; As43 4.30 -1.54 12.73; In49 4.27 0.45 14.42; In51 8.59 0.43 14.42; As55 6.43 1.72 15.14; As56 6.47 -4.41 15.12; As59 2.12 1.75 15.12; N61 4.65 -2.14 16.86; F62 3.79 -1.00 16.80; F63 4.15 -2.80 17.94; F64 5.79 -1.57 17.37", "the saddle": "In40 6.45 2.98 12.81; As43 4.30 -1.53 12.74; In49 4.27 0.41 14.50; In51 8.59 0.44 14.42; As55 6.44 1.73 15.13; As56 6.47 -4.46 15.09; As59 2.12 1.76 15.14; N61 5.05 -2.19 16.51; F62 4.07 -0.93 16.50; F63 4.51 -2.87 17.53; F64 6.14 -1.61 17.07", "the path's end": "In40 6.42 2.90 12.88; As43 4.27 -1.45 12.72; In49 4.29 0.19 14.83; In51 8.56 0.44 14.51; As55 6.42 1.72 15.21; As56 6.45 -4.75 14.61; As59 2.16 1.74 15.18; N61 6.47 -3.63 16.25; F62 4.23 -1.34 16.12; F63 7.32 -4.37 17.12; F64 7.31 -2.53 15.91"}, "run_times": ["search for the step's paths with the learned potential PET-MAD and D3(BJ) (64 atoms): 1,433 s on 16 vCPUs (AMD EPYC).", "starts for a second search with the learned potential PET-MAD and D3(BJ) (64 atoms): 198 s on 8 vCPUs (AMD EPYC).", "searches for saddles and their ends with a learned potential, and not DFT (64 atoms): 50 s on one shared H100.", "r²SCAN+rVV10 relaxation in VASP, with the learned potential PET-MAD choosing the steps, 8 runs (60 to 64 atoms): 612 to 5,726 s each on 32 vCPUs (AMD EPYC, Intel Xeon).", "r²SCAN+rVV10 single point in VASP, after a rough start in RPBE, 11 runs (60 to 64 atoms): 471 to 2,190 s each on 32 vCPUs (AMD EPYC, Intel Xeon).", "r²SCAN+rVV10 relaxation of a molecule in VASP, with the learned potential PET-MAD choosing the steps (4 atoms): 192 s on 8 vCPUs (AMD EPYC).", "r²SCAN+rVV10 single point of a molecule in VASP, after a rough start in RPBE (4 atoms): 182 s on 8 vCPUs (AMD EPYC).", "r²SCAN+rVV10 search for saddles and their ends in VASP, with the learned potential PET-MAD choosing the steps (64 atoms): 28,820 s on 32 vCPUs (AMD EPYC).", "rev-vdW-DF2 single point in VASP, after a rough start in RPBE, 5 runs (60 to 64 atoms): 865 to 1,367 s each on 32 vCPUs (AMD EPYC, Intel Xeon).", "RPBE single point in VASP, after a rough start in RPBE, 5 runs (60 to 64 atoms): 509 to 1,105 s each on 32 vCPUs (AMD EPYC, Intel Xeon).", "HSE06-D3(BJ) single point in VASP, after a rough start in RPBE, 5 runs (60 to 64 atoms): 3,450 to 41,108 s each on 32 vCPUs (AMD EPYC, Intel Xeon).", "rev-vdW-DF2 single point of a molecule in VASP, after a rough start in RPBE (4 atoms): 37 s on 8 vCPUs (AMD EPYC).", "RPBE single point of a molecule in VASP, after a rough start in RPBE (4 atoms): 19 s on 8 vCPUs (AMD EPYC).", "HSE06-D3(BJ) single point of a molecule in VASP, after a rough start in RPBE (4 atoms): 32 s on 8 vCPUs (AMD EPYC).", "r²SCAN+rVV10 force constants by finite differences in VASP, 4 runs (60 to 64 atoms): 4,914 to 12,089 s each on 32 vCPUs (AMD EPYC, Intel Xeon).", "r²SCAN+rVV10 force constants by finite differences in VASP (4 atoms): 621 s on 8 vCPUs (AMD EPYC)."]}